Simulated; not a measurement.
{"formula": "RbK2TaTe4", "space_group": "I-42m", "property": "orbital make-up of the electronic states", "method": {"name": "r²SCAN+rVV10, with Löwdin's projections of the states", "program": "our DFT code", "known_error": "In our tests on 61 crystals, our DFT code and VASP agreed within 0.05 eV on a centre and 1 point on a share nine times in ten, but another choice of orbitals often changes a share by 10 to 60% of itself, and typically moves a centre by 0.1 eV, or by 0.3 for an early metal's d and 0.7 for a metal's p."}, "notes": ["Our DFT code projects the states on free atoms' orbitals, made orthogonal by Löwdin's method, and our own script averages over energy, so counts and shares are approximate.", "A shell's centre is the mean energy of the middle 80% of its filled states, over all its element's atoms, and its marks are the means around their 10% and 90% points. Its count includes its share of the bonds, so a formally empty shell has one too.", "Energies are from the valence-band top, and states are counted down to −17 eV. A shell may have gaps between its marks, so its centre is a mean and needn't be a level. Weight in a distant band can pull a mark far out, and the centre too.", "The shares of the highest filled and the lowest empty state are means over any states that are degenerate with them. Those within 0.3 eV can differ, since a flatter band nearby can outweigh that state.", "The rest of the states lies in shells that aren't named, such as most elements' outer s, or in no orbital, as between the atoms. Most metals' empty p shells aren't projected on, so their neighbours' counts and shares take in part of that weight.", "These states are calculated without spin–orbit coupling, which would split Rb 4p, Ta 5d and Te 5p.", "The remaining notes are on the crystal's structure and ground state.", "The gap in r²SCAN+rVV10 is typically 20 to 30% too narrow, by our tests.", "With spin–orbit coupling a gap in r²SCAN+rVV10 is usually too narrow, so it needn't be nearer the real one than the gap without."], "structure": {"cell": {"a": 8.451, "c": 8.755}, "sites": [["Rb", "2a", 0, 0, 0], ["K", "4c", 0, 0.5, 0], ["Ta", "2b", 0, 0, 0.5], ["Te", "8i", 0.1798, 0.1798, 0.3278]], "relaxed_in": "r²SCAN+rVV10", "starting_structure": "a calculated one from the Open Quantum Materials Database"}, "values": {"filled_shells": {"Rb 4p": {"electrons_per_atom": 6.0, "centre_eV": -11.08, "lower_mark_eV": -11.1, "upper_mark_eV": -10.6}, "K 3p": {"electrons_per_atom": 6.0, "centre_eV": -13.86, "lower_mark_eV": -13.9, "upper_mark_eV": -13.8}, "Ta 5d": {"electrons_per_atom": 3.7, "centre_eV": -1.95, "lower_mark_eV": null, "upper_mark_eV": -1.2}, "Te 5s": {"electrons_per_atom": 1.8, "centre_eV": -9.99, "lower_mark_eV": -10.6, "upper_mark_eV": -9.0}, "Te 5p": {"electrons_per_atom": 4.7, "centre_eV": -1.5, "lower_mark_eV": -2.7, "upper_mark_eV": -0.5}}, "shares_within_0.3_eV_of_the_valence_band_top_percent": {"Te 5p": 96, "Ta 5d": 1, "the rest": 2}, "shares_within_0.3_eV_of_the_conduction_band_bottom_percent": {"Ta 5d": 66, "Te 5p": 16, "Te 5s": 1, "the rest": 18}, "shares_of_the_highest_filled_state_percent": {"Te 5p": 99, "the rest": 1}, "shares_of_the_lowest_empty_state_percent": {"Ta 5d": 71, "Te 5p": 8, "the rest": 21}}, "ground_state": {"method": "r²SCAN+rVV10", "program": "our DFT code", "energy_above_hull_meV_per_atom": 26, "magnetic_order": "none"}, "notes_on_the_results": {"notes": ["Part of Ta 5d lies far down, among the s bands, which pull its lower mark down to −5.4 eV, so that isn't given as a value.", "The highest energy at which Rb 4p holds most of the states is −11.01 eV, and the next band begins 0.35 eV above that. The highest energy at which K 3p holds most of the states is −13.76 eV, and the next band begins 2.55 eV above that."]}, "run_times": {"this_property": ["Our DFT code, r²SCAN+rVV10 single point with density of states (8 atoms, 5×5×5 k-mesh, 10×10×10 k-mesh for the density of states): 65 s on 16 vCPUs (Intel Xeon)."]}}